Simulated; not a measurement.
{"formula": "K2BaHg2Se4", "space_group": "C2/m", "property": "effective masses", "method": {"name": "r²SCAN+rVV10 without spin–orbit coupling or phonons, as the bare bands' conductivity masses, averaged over each edge's carriers at 300 K", "program": "The DFT code and BoltzTraP2 26.3.1", "known_error": "In our tests against HSE06 with spin–orbit coupling, r²SCAN's mean masses were 8% off for the electrons of 12 semiconductors and 13% off for the holes of nine, which were mostly too light."}, "notes": ["A carrier's mass is the harmonic mean over directions.", "The distance to the next band is the least at one k-point, among the states within 0.1 eV of the edge.", "Spin–orbit coupling on its heavy atoms can change the masses markedly.", "Coordinates of k are in the reciprocal axes of the conventional cell.", "The remaining notes are on the crystal's structure and ground state.", "Without spin–orbit coupling, a narrow gap in r²SCAN+rVV10 of a compound of Sb, Te, Hg or Tl can be too wide as well as too narrow."], "structure": {"cell": {"a": 16.826, "b": 4.409, "c": 8.045, "beta": 110.06}, "sites": [["K", "4i", 0.1263, 0, 0.5554], ["Ba", "2a", 0, 0, 0], ["Hg", "4i", 0.3306, 0, 0.0055], ["Se", "4i", 0.2129, 0, 0.2061], ["Se", "4i", 0.4724, 0, 0.2673]], "relaxed_in": "r²SCAN+rVV10", "starting_structure": "a calculated one from the Alexandria database"}, "values": {"electron_mass_mₑ": 0.22, "electron_masses_by_direction_mₑ": {"along b": 0.16, "at 3° from the normal to the ab plane": 0.21, "at 3° from a": 0.34}, "electron_density_of_states_mass_mₑ": 0.22, "effective_density_of_conduction_states_at_300_K_per_cm3": 2.5e+18, "conduction_bottom_at": "Γ", "distance_to_the_next_conduction_band_eV": 0.66, "hole_mass_mₑ": 1.1, "hole_masses_by_direction_mₑ": {"along c": 0.63, "along b": 0.93, "normal to the bc plane": 9.0}, "hole_density_of_states_mass_mₑ": 3.3, "effective_density_of_valence_states_at_300_K_per_cm3": 1.5e+20, "valence_top_at": "near k = (0.92, 0.11, 0)", "distance_to_the_next_valence_band_eV": 0.09}, "ground_state": {"method": "r²SCAN+rVV10", "program": "dft", "energy_above_hull_meV_per_atom": 30, "magnetic_order": "none"}, "run_times": {"this_property": ["r²SCAN+rVV10 single point with band energies, 5 runs (9 atoms, 36 k-points): from 6 s (bands at 258 k-points) to 15 s (bands at 292 k-points) on 16 vCPUs, summing to 51 s.", "r²SCAN+rVV10 single point with band energies, 2 runs (9 atoms, 36 k-points): 4 s (bands at 1 k-point) and 7 s (bands at 43 k-points) on 4 vCPUs (AMD EPYC).", "BoltzTraP2, band interpolation and Boltzmann transport (9 atoms, 4 bands, 611 irreducible k-points): 25 s on 4 vCPUs (Intel Xeon).", "Together these used 16 vCPU-minutes."]}}